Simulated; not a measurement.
{"formula": "YScO3", "space_group": "Ibca", "property": "point defect", "of": {"defect": "N on O's site", "site": ["O", "16f", 0.1163, 0.1082, 0.1616]}, "method": {"name": "HSE06 supercell at one k-point, with the atoms relaxed from where r²SCAN left them after a search in PBEsol, and corrected for its size, with r²SCAN's changes of energy in a larger supercell of 160 atoms", "program": "VASP 6.6.1, with our DFT code for the band gap and the permittivities, and pydefect 0.10.1 for the correction", "known_error": "Only two deep acceptors' levels were checked, which were 0.06 and 0.13 eV deeper than measured; those tests had no larger supercell and no relaxation in the hybrid."}, "notes": ["Each charge's spin was chosen at a k-point that splits degenerate levels, and in PBEsol unless another came close there, so a higher one may be the true one. Only the nearest neighbours are listed, so longer bonds may be left out. An element's sites are numbered in the order in which the structure lists them.", "The remaining notes are on the crystal's structure and ground state.", "The gap in r²SCAN is typically 20 to 30% too narrow, by our tests."], "caution": "Some of these results are doubtful; see the notes after them.", "structure": {"cell": {"a": 10.187, "b": 10.213, "c": 10.293}, "sites": [["Y", "8d", 0.25, 0.0322, 0], ["Y", "8e", 0, 0.25, 0.0361], ["Sc", "8b", 0.25, 0.25, 0.25], ["Sc", "8c", 0.4626, 0, 0.25], ["O", "16f", 0.1098, 0.1505, 0.8744], ["O", "16f", 0.1163, 0.1082, 0.1616], ["O", "16f", 0.1577, 0.1224, 0.6182]], "relaxed_in": "r²SCAN", "starting_structure": "an ordered model of a disordered alloy, made by putting other elements into a structure from the Materials Project or the Crystallography Open Database and relaxing it with the learned potential PET-OMat"}, "values": {"host_band_gap_eV": 5.64, "stable_charges": null, "transition_levels": [{"charges": "+3/+2", "above_valence_band_eV": 1.22, "below_conduction_band_eV": 4.41}, {"charges": "+2/0", "above_valence_band_eV": null, "below_conduction_band_eV": null}, {"charges": "0/-1", "above_valence_band_eV": 2.43, "below_conduction_band_eV": 3.21}], "capture_of_a_carrier": {"charge_before": 0, "captures": "electron", "zero_phonon_line_eV": 3.21, "relaxation_energy_eV": 1.14, "mean_phonon_energy_meV": 57, "huang_rhys_factor": 20.0, "classical_barrier_to_nonradiative_capture_eV": 0.94, "emission_peak_if_radiative_eV": 2.07, "emission_width_at_300_K_eV": 0.67}}, "ground_state": {"method": "r²SCAN", "program": "our DFT code", "energy_above_hull_meV_per_atom": 38, "magnetic_order": "none"}, "notes_on_the_results": {"notes": ["Charges from +3 to −1 were calculated, in a supercell of 80 atoms whose images lie 10.2 Å apart. There, at one mean-value k-point, away from Γ, VASP relaxed 114 defect structures with PBEsol, and then, with r²SCAN, the best at each charge that the defect held. A relaxation stops, often at its first step in the second functional, once it is predicted to gain under 4 meV more in the first or 8 meV in the second, and that gain is counted. One that runs out of steps may have up to 50 meV left. The size correction (after Kumagai and Oba) uses a static permittivity of 14.6 to 17.7 by axis. Each of three sites of O had its own search through the charges. The numbers here are for the site O2, on which the defect costs least in r²SCAN, to within 0.05 eV, at a charge of 0.", "VASP then relaxed the perfect cell and five of the defect's structures in HSE06, on the same lattice. The perfect cell's atoms moved by up to 0.01 Å, which gained 0.01 eV, and the defect's structures were given the same moves beforehand. The valence-band top is the perfect cell's highest level, moved by r²SCAN's step from its k-point to the true top. The gap of 5.64 eV is HSE06's by our DFT code on r²SCAN's structure, plus the 0.02 eV by which relaxing widened it at the cell's k-point.", "The study in r²SCAN has these doubts. The closed shell at a charge of +1 came out unstable beside a stable open one, from whose structure it wasn't started. So a lower form or spin of it may have been missed, and its energy and levels aren't settled. The hybrid started only from its structures, so a level beside a charge of +1 isn't settled here either.", "With r²SCAN, VASP also relaxed the states that are stable or nearly so in a larger supercell, of 160 atoms whose images lie 14.4 Å apart, and corrected them likewise. That changed their energies by +0.12 eV at +3, +0.01 eV at +2, −0.02 eV at +1, 0.00 eV at 0 and +0.01 eV at −1. HSE06 wasn't run in that cell, and its energies at those charges are given the same changes. A still larger cell might move a level by up to as much again, either way.", "As the Fermi level rises through the gap, the defect's charge seems to go from +3 to +2, then 0, then −1. (+3/+2) lies 1.22 eV above the valence-band top and 4.41 eV below the conduction-band bottom. (+2/0) isn't settled, and came out 1.84 eV above the valence-band top and 3.79 eV below the conduction-band bottom. It takes more than one electron at once (negative U), and there the charge +1 lies 0.24 eV higher. (0/−1) lies 2.43 eV above the valence-band top and 3.21 eV below the conduction-band bottom.", "Counting from the valence-band top, the study from r²SCAN's energies, in HSE06's gap of 5.62 eV on r²SCAN's structure, has (+3/+2) at 1.14 eV; (+2/0) at 1.66 eV; (0/−1) at 2.41 eV. Not all of that study's levels are settled.", "At a charge of −1, it has 2 Sc at 2.06 Å and 2 Y at 2.25 Å, where O had 2 Sc at 2.12 to 2.19 Å and 2 Y at 2.28 Å. At a charge of 0, with one unpaired electron and 69% of the atoms' spin on one N, it has 2 Sc at 2.15 to 2.23 Å and 2 Y at 2.36 Å, where O had 2 Sc at 2.12 to 2.19 Å and 2 Y at 2.28 Å. At a charge of +2, with one unpaired electron and 89% of the atoms' spin on one N and one O, it has 1 O at 1.38 Å and 1 Sc at 2.15 Å, where O had 2 Sc at 2.12 to 2.19 Å and 2 Y at 2.28 Å (of which 2 Y are now 2.66 to 2.90 Å away and 1 Sc is now 2.43 Å away), and lies 0.6 Å off the site, and one O atom has moved 0.9 Å towards the defect's site. At a charge of +3, with two unpaired electrons and 90% of the atoms' spin on one N and one O, it has 1 O at 1.26 Å, where O had 2 Sc at 2.12 to 2.19 Å and 2 Y at 2.28 Å (of which 2 Y are now 2.73 to 3.19 Å away and 2 Sc are now 2.33 to 2.64 Å away), and lies 0.8 Å off the site, and one O atom has moved 0.8 Å towards the defect's site.", "The defect's own relaxation in HSE06 gained 0.05 eV at +3, 0.03 eV at +2, 0.02 eV at +1, 0.01 eV at 0 and 0.01 eV at −1.", "At a charge of 0 the defect can capture an electron from the conduction-band bottom, which frees 3.21 eV. The atoms then move, by 1.9 amu^½ Å in mass-weighted distance, and give 1.14 eV to phonons, so the emission peaks at 2.07 eV. Of that relaxation, 0.36 eV is the correction for the cell's size, mostly for the ions' polarisation beyond it. The motion and its forces are only those within the cell. By the forces that set off that motion, the phonons' mean energy is 57 meV, and so the Huang–Rhys factor is 20. That makes the band 0.60 eV wide at half its height in the cold, and 0.67 eV at 300 K. The two states' parabolas cross 0.94 eV up, which is the classical barrier to capture without light. Any error in HSE06's gap passes into these energies. Stiff modes rule the phonons' mean energy, so the Huang–Rhys factor is a lower bound. In our one test, HSE06 put the emission of C in GaN 0.6 eV too low.", "The levels on the other sites are only for information, and are from r²SCAN's energies in the first supercell, counted from HSE06's valence-band top. On O1 it costs 0.01 eV less in mid-gap, and has (+3/+2) at 0.65 eV; (+2/0) at 1.56 eV; (0/−1) at 2.27 eV. On O3 it costs as much in mid-gap, and has (+3/+2) at 1.13 eV; (+2/0) at 1.68 eV; (0/−1) at 2.05 eV.", "HSE06 often makes so wide a gap too narrow, by a few tenths of an eV or, in the widest, by over 2 eV, so levels may lie further from one edge or both than is given, and one just inside the true gap may be missed.", "The remaining notes are on the crystal's structure and ground state.", "Another structure of this formula, one from the Materials Project in space group Pnma, lies 23 meV per atom below the crystal."]}, "run_times": {"this_property": ["Our DFT code, r²SCAN single point (40 atoms, 3×3×3 k-mesh): 17 s on 4 vCPUs (AMD EPYC).", "Our DFT code, HSE06 single point with band energies (40 atoms, 16 k-points, bands at 5 k-points): 5.4 min on 16 vCPUs (Intel Xeon).", "Our DFT code, r²SCAN single point with band energies (40 atoms, 32 k-points, bands at 4 k-points): 28 s on 4 vCPUs (Intel Xeon 6975P-C).", "Our DFT code, r²SCAN DFPT Γ-point phonons, permittivity and Born charges with their ground state (40 atoms, 3×3×3 k-mesh, further k-points of its own for the field's response): 7 s on one H100 GPU.", "pydefect, finite-size charge corrections, 129 runs: 2 to 4 s each on 4 vCPUs (AMD EPYC), summing to 5.6 min.", "Its runs, timed or not, include those on the perfect crystal, and the semilocal search for the defect's structures."]}}